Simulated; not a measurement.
{"formula": "Ca2GeO4", "space_group": "I4/mmm", "property": "point defect", "of": {"defect": "O vacancy", "site": ["O", "4e", 0, 0, 0.1614]}, "method": {"name": "DD-RSH-CAM supercell at one k-point, with the atoms held where r²SCAN left them after a search in PBEsol, and corrected for its size", "program": "VASP 6.6.1, with our DFT code for the band gap and the permittivities, and pydefect 0.10.1 for the correction", "known_error": "Seven anion vacancies' levels were 0.2 eV from measured ones on average."}, "notes": ["In our tests on nine oxides of Zn, Cd or main-group metals, DD-RSH-CAM's gap was always wider than the measured one, by 0.7 eV on average. So this gap may be too wide, and levels may lie nearer one edge or both than is given.", "The remaining notes are on the crystal's structure and ground state.", "A real form can lie above another if it is made at high pressure or temperature. DFT can also misrank two forms, as r²SCAN puts rutile above anatase, and hcp Co above bcc.", "The gap in r²SCAN is typically 20 to 30% too narrow, by our tests."], "caution": "Some of these results are doubtful; see the notes after them.", "structure": {"cell": {"a": 3.73, "c": 11.706}, "sites": [["Ca", "4e", 0, 0, 0.3543], ["Ge", "2a", 0, 0, 0], ["O", "4c", 0, 0.5, 0], ["O", "4e", 0, 0, 0.1614]], "relaxed_in": "r²SCAN", "starting_structure": "a calculated one from the Materials Project"}, "values": {"host_band_gap_eV": 6.64, "stable_charges": [2, 0], "further_charges_may_be_stable": true, "transition_levels": [{"charges": "+2/0", "above_valence_band_eV": 4.29, "below_conduction_band_eV": 2.35}]}, "ground_state": {"method": "r²SCAN", "program": "our DFT code", "energy_above_hull_meV_per_atom": 99, "magnetic_order": "none"}, "notes_on_the_results": {"notes": ["Charges from +2 to 0 were calculated, in a supercell of 63 atoms whose images lie 9.8 Å apart. There, at one mean-value k-point, away from Γ, VASP relaxed eight defect structures with PBEsol, and then, with r²SCAN, the best at each charge that the defect held. A relaxation stops, often at its first step in the second functional, once it is predicted to gain under 4 meV more in the first or 8 meV in the second, and that gain is counted. One that runs out of steps may have up to 50 meV left. The size correction (after Kumagai and Oba) uses a static permittivity of 12 to 25 by axis. Of two sites it is on the one that is lowest at a charge of +2, by 0.10 eV in PBEsol. Its other charges were started only there, and on another site its levels may differ.", "VASP then ran DD-RSH-CAM on three of the defect's structures and on the perfect cell, with the atoms held. Those are the states that were stable in r²SCAN or might become so, and the hybrid hasn't tested any other charge. The valence-band top is the perfect cell's highest level, moved by r²SCAN's step from its k-point to the true top, and the gap of 6.6 eV is DD-RSH-CAM's by our DFT code. DD-RSH-CAM's share of exact exchange falls from 100% at short range to 27% at long range, which is the inverse of the crystal's electronic permittivity, and is half way between at 0.3 Å.", "As the Fermi level rises through the gap, the defect's charge goes from +2 to 0. (+2/0) lies 4.29 eV above the valence-band top and 2.35 eV below the conduction-band bottom. It takes more than one electron at once (negative U), and there the charge +1 lies 0.14 eV higher. No negative state was found to be stable in the gap.", "Counting from the valence-band top, the study from r²SCAN's energies, in HSE06's gap of 5.1 eV, has (+2/0) at 3.06 eV. That puts (+2/0) 2.03 eV below HSE06's conduction-band bottom.", "At a charge of +2, its nearest Ge (at first 1.89 Å away) moves about 0.1 Å outwards, and its nearest Ca (at first 2.26 Å away) moves about 0.15 Å outwards. At a charge of 0, its nearest Ge (at first 1.89 Å away) moves about 0.85 Å inwards, and its nearest Ca (at first 2.26 Å away) moves about 0.05 Å outwards.", "At a charge of 0, DD-RSH-CAM leaves a force of 0.7 eV/Å, net of any in the perfect cell, on an atom, so that state might gain up to some tenths of an eV by relaxing.", "No run was made at a negative charge, since the search stops where PBEsol shows no level of the defect's own for more electrons, so such a state isn't ruled out.", "The remaining notes are on the crystal's structure and ground state.", "The crystal lies 99 meV per atom above another structure of this formula, a measured one (COD 2104154) in space group Pnma."]}, "run_times": {"this_property": ["Our DFT code, r²SCAN DFPT permittivity and Born charges with their ground state (7 atoms, 100 k-points, further k-points of its own for the field's response): 10 s on 4 vCPUs (AMD EPYC).", "Our DFT code, RPA@r²SCAN dielectric matrix at one q-point with its ground state (7 atoms, 9 k-points, 731 empty bands, 150 eV screening cutoff): 8 s on 4 vCPUs (AMD EPYC).", "Our DFT code, DD-RSH-CAM single point (7 atoms, 75 k-points): 11 s on 16 vCPUs (AMD EPYC).", "Our DFT code, DD-RSH-CAM's screened stand-in single point with band energies (7 atoms, 75 k-points, bands at 3 k-points): 21 s on 16 vCPUs (AMD EPYC).", "Our DFT code, r²SCAN single point (7 atoms, 100 k-points): 5 s on 4 vCPUs (AMD EPYC).", "Our DFT code, HSE06 single point with band energies (7 atoms, 75 k-points, bands at 3 k-points): 16 s on 16 vCPUs (AMD EPYC).", "Our DFT code, r²SCAN single point with band energies (7 atoms, 243 k-points, bands at 4 k-points): 4 s on 4 vCPUs (AMD EPYC).", "Our DFT code, r²SCAN DFPT Γ-point phonons, permittivity and Born charges with their ground state (7 atoms, 100 k-points, further k-points of its own for the field's response): 20 s on 4 vCPUs (AMD EPYC).", "pydefect, finite-size charge corrections, 9 runs: 2 to 3 s each on 4 vCPUs (AMD EPYC), summing to 20 s.", "Its runs, timed or not, include those on the perfect crystal, and the semilocal search for the defect's structures."]}}